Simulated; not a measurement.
{"material": "amorphous Zn₅₆Ga₂₆Sn₁₈ oxide", "nominal_atomic_percent": {"Ga": 11.26, "O": 56.71, "Sn": 7.79, "Zn": 24.24}, "how_its_cells_were_made": "The learned potential PET-MAD-S 1.6 cooled 6 melts of about 103 atoms (starting temperature 2800 to 3400 K) at 62 to 74 K/ps, with its pressure corrected to DFT's, to 45% of their starting temperature, and then to 300 K in a few ps. VASP, in r²SCAN+rVV10 without spin, then relaxed each glass's atoms and volume at 0 K. Springs kept the hot anions from pairing. So fast a quench leaves more disorder than a real glass has, and the composition may really crystallise or unmix.", "cells": 6, "density": {"method": "The volume that VASP's r²SCAN+rVV10 gave after the learned potential's quench.", "known_error": "It was 4% from the measured density (root mean square) in 45 oxide glasses and dense films.", "g_per_cm3": 5.86}, "thermal_conductivity": {"method": "Calculated by the harmonic theory of Allen and Feldman, in r²SCAN+rVV10 without spin, by our plane-wave PAW DFT code. That relaxed each cell's atoms again at its volume, to 0.003 eV/Å, and found its force constants by perturbation theory, at 500 eV and Γ. They were interpolated to 4×4×4 wavevectors, with the long-ranged forces of the Born charges. A mode's diffusivity sums its couplings to the others by the heat flux, and we gave that sum's delta function a Gaussian's standard deviation of 0.94 to 1 meV, which is four spacings of the lower half of the modes. The modes have Bose–Einstein statistics, and the structure is frozen at every temperature. Anharmonicity, the long free paths of sound waves, any electrons' heat and a film's interfaces are left out.", "known_error": "It usually reads low, and it failed its check on films. For about 55 bulk oxide glasses at room temperature, it gave a median 0.8 of the measured value, and 0.65 to 1.1 for eight in ten. About a quarter of those were measured as diffusivities, which we multiplied by our own heat capacities. For 19 oxide and nitride films the median was 0.8 too, but that range was 0.5 to 1.6, and it predicted the changes between one laboratory's films no better than assuming none. In–Zn and In–Ga–Zn oxides read 0.45 to 0.75, and no oxide of Hf or Zr could be checked. Other temperatures are nearly unchecked, and the cold values can be much lower still, as Si₃N₄'s was at 100 K.", "numerical_tests": "In tests on three to fourteen oxide cells each, other k-points, a higher cutoff or HSE06 moved the value at 300 K by under 2%. Twice the atoms moved Al₂O₃'s by 2%, and SiO₂'s by −1 ± 8%. VASP's force constants, with our own sum, agreed within 3% in two cells.", "cautions": ["Some of these results are doubtful; see the notes after them."], "at_300_k_w_per_m_k": 0.836, "its_standard_error_over_the_cells": 0.03, "by_cell_at_300_k_w_per_m_k": {"1": 0.769, "2": 0.88, "3": 0.756, "4": 0.876, "5": 0.906, "6": 0.83}, "thermal_diffusivity_at_300_k_mm2_per_s": 0.309, "by_temperature_w_per_m_k": {"100 K": 0.473, "150 K": 0.622, "200 K": 0.721, "250 K": 0.789, "300 K": 0.836, "400 K": 0.893, "500 K": 0.924, "600 K": 0.942}, "notes_on_the_results": {"cautions": ["In cell 4, some interpolated modes away from Γ are imaginary, and are left out."]}}, "minimum_thermal_conductivity": {"method": "Cahill and Pohl's formula, for comparison, with the speeds of sound from Voigt's averages of VASP's r²SCAN+rVV10 elastic constants. For those a learned potential proposed how the ions follow a strain.", "known_error": "For about 75 oxides and nitrides, the value at 300 K was a median 1.0 times the measured one, and 0.7 to 1.6 for eight in ten. Such cells' Young's moduli average about a fifth under the measured ones, so the speeds are probably a tenth low.", "longitudinal_and_transverse_speeds_km_per_s": [5.24, 2.64], "at_300_k_w_per_m_k": 0.99, "at_high_temperature_w_per_m_k": 1.1}, "thermodynamics": {"method": "Our harmonic sums over the same r²SCAN+rVV10 modes of our DFT code, at constant volume.", "known_error": "They weren't checked against measurements. They leave out anharmonicity, expansion, the glass transition and the configurational entropy.", "heat_capacity_j_per_g_k": {"100 K": 0.207, "150 K": 0.3, "200 K": 0.371, "250 K": 0.423, "300 K": 0.461, "400 K": 0.509, "500 K": 0.536, "600 K": 0.552}, "vibrational_entropy_at_300_k_j_per_k_and_mole_of_atoms": 21.4, "zero_point_energy_mev_per_atom": 63.7}, "vibrations": {"method": "Our sums over the same harmonic r²SCAN+rVV10 modes and Allen–Feldman diffusivities of our DFT code, with the cells pooled. A participation ratio is 1 where all atoms share a mode's energy equally.", "known_error": "They weren't checked against measurements. In four cells of various glasses, VASP's wavenumbers agreed within about 5 cm⁻¹ (root mean square). So small a cell describes the lowest band poorly, and overstates a localised mode's participation ratio.", "columns": ["per cent of the modes", "their mean diffusivity in mm²/s", "per cent of the conductivity at 300 K", "their mean participation ratio at Γ", "per cent of the infrared intensity at Γ, by the Born charges of every cell"], "by_wavenumber_per_cm": {"0 to 50": [1.6, 0.897, 6.0, 0.13, 0.2], "50 to 100": [8.9, 0.437, 15.9, 0.28, 1.2], "100 to 150": [12.3, 0.396, 19.6, 0.34, 2.0], "150 to 200": [10.1, 0.387, 15.3, 0.38, 4.0], "200 to 250": [8.7, 0.329, 10.9, 0.4, 5.1], "250 to 300": [8.0, 0.251, 7.3, 0.39, 6.6], "300 to 350": [6.6, 0.197, 4.4, 0.32, 9.7], "350 to 400": [5.2, 0.18, 3.0, 0.24, 12.4], "400 to 450": [5.5, 0.211, 3.5, 0.22, 15.2], "450 to 500": [6.2, 0.234, 4.0, 0.25, 14.7], "500 to 550": [6.2, 0.228, 3.5, 0.25, 8.9], "550 to 600": [5.9, 0.21, 2.8, 0.22, 7.4], "600 to 650": [5.4, 0.189, 2.1, 0.2, 5.2], "650 to 700": [4.6, 0.127, 1.1, 0.14, 3.5], "700 to 750": [3.3, 0.079, 0.4, 0.08, 2.8], "750 to 800": [1.4, 0.026, 0.1, 0.03, 1.0], "800 to 850": [0.1, 0.008, 0.0, 0.01, 0.1]}}, "dielectric_response": {"method": "Perturbation theory in r²SCAN+rVV10 by our DFT code, on a shifted 2×2×2 mesh, with the ions' part from the harmonic modes at Γ. One soft mode can dominate that part in a cell, so these are medians over every cell.", "known_error": "These weren't themselves checked against measurements. In 356 oxide cells both constants were a median 2% above those of a method in VASP, whose static constant erred by about 25% against measured oxides. That one was 1.6 to 1.8 times too high for five of nine films with much La or Zr, and only 0.4 to 0.6 of the four highest measured constants, those of Nb₂O₅, SrTa₂O₆, LaLuO₃ and a bismuth borate.", "electronic_dielectric_constant": 4.08, "static_dielectric_constant": 14.3, "mean_born_charges_e": {"Ga": 2.93, "O": -2.05, "Sn": 3.96, "Zn": 2.16}}, "run_times": ["r²SCAN+rVV10 relaxation, perturbation theory with a field and Allen–Feldman sums in our DFT code, 6 runs (97 to 104 atoms): 534 to 729 s each on 16 vCPUs (AMD EPYC)."]}